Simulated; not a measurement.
{"formula": "Na2Nb4O11", "space_group": "R-3c", "property": "refractive index and optical absorption", "method": {"name": "r²SCAN by independent particles, moved to HSE06's gap, without excitons, local fields, phonons or spin–orbit coupling", "program": "dft", "known_error": "In our tests on 54 crystals with direct gaps over 1.2 eV, it missed the refractive index measured below the gap by 3% on average, while Abbe numbers were about a quarter too high, and absorption near the edge was often only half the measured."}, "notes": ["The onsets share the error of HSE06's gap. In our tests on 35 oxides of early transition metals to which it gave over 4 eV, HSE06's gap was always wider than the measured one, mostly an edge of absorption, by 1.0 eV on average.", "Coordinates of k are in the reciprocal axes of the conventional cell.", "The remaining notes are on the crystal's structure and ground state.", "A measured crystal that otherwise matches it is reported with a distortion to a lower symmetry, which the calculated one lacks.", "In a wide-gap oxide of Ti, V, Nb, Ta, Mo or W, the gap in r²SCAN is typically 0 to 15% below the measured edge of absorption, by our tests."], "structure": {"cell": {"a": 6.223, "c": 36.676}, "sites": [["Na", "12c", 0, 0, 0.1652], ["Nb", "6b", 0, 0, 0], ["Nb", "18e", 0.3624, 0, 0.25], ["O", "12c", 0, 0, 0.0941], ["O", "18e", 0.7536, 0, 0.25], ["O", "36f", 0.0329, 0.2774, 0.5307]], "relaxed_in": "r²SCAN", "starting_structure": "a calculated one from the Materials Project"}, "values": {"refractive_index_at_long_wavelengths": 2.25, "electronic_permittivity": 5.05, "refractive_index_at_589_nm": 2.34, "refractive_index_at_589_nm_by_polarisation": {"across c": 2.3, "along c": 2.41}, "birefringence_at_long_wavelengths": 0.095, "birefringence_at_589_nm": 0.114, "abbe_number": 19, "onset_of_direct_absorption_at_1_per_μm_eV": 4.35, "onset_above_band_gap_eV": 0.19, "onset_of_direct_absorption_at_10_per_μm_eV": 4.48, "direct_absorption_at_589_nm_per_μm": 0, "efficiency_of_an_ideal_solar_cell_0.5_μm_thick_by_direct_absorption_percent": 0.0}, "ground_state": {"method": "r²SCAN", "program": "dft", "energy_above_hull_meV_per_atom": 8, "magnetic_order": "none"}, "notes_on_the_results": {"notes": ["Every transition is moved up by 0.99 eV, which makes the least direct gap 4.35 eV, as in HSE06. The band gap in HSE06 is 4.16 eV, and without phonons nothing is absorbed between the two.", "The transition across r²SCAN's least direct gap, at the zone-boundary point k = (0, 0.5, 1), is weak: its Kane energy 2|p|²/m is 0.15 eV, as a mean over polarisations (0.18 across c and 0.09 along c). The first transition at that point whose mean Kane energy is 1 eV or more lies 0.73 eV higher.", "The polarisations' onsets lie close together: their spread, from where one reaches 1 per μm to where all do, is 0.01 eV.", "Up to 11 eV, the mean ε₂, smoothed by 0.1 eV, has peaks of 8.9 at 5.8 eV and 4.4 at 8.1 eV."]}, "run_times": {"this_property": ["HSE06 single point with band energies (34 atoms, 16 k-points, bands at 2 k-points): 31 s on 16 vCPUs (AMD EPYC).", "r²SCAN single point with independent-particle optics (34 atoms, 49 k-points, 269 bands, k·p interpolation between the k-points): 2.4 min on 4 vCPUs (AMD EPYC).", "r²SCAN single point with independent-particle optics (34 atoms, 49 k-points, 1 k-point for the optics, 91 empty bands): 23 s on 4 vCPUs (AMD EPYC).", "Together these used 19 vCPU-minutes."]}}